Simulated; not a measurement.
{"formula": "Rb8AuI4Cl3", "space_group": "R-3m", "property": "Bader charges", "method": {"name": "r²SCAN+rVV10, with Bader's analysis of the density", "program": "our DFT code", "known_error": "In our tests on over 100 crystals, our DFT code's and VASP's mean charges of an element differed by 0.01 e in the median, and by about 0.3 e at most, in perchlorates, where our DFT code's match a calculation with all the electrons."}, "notes": ["A Bader charge is not an oxidation state: in a salt it's usually smaller, and in an alloy it also counts how the atoms share the space.", "Our own script averages the atoms' charges, and gives any maximum of the density on a bond between two like atoms of a non-metal or metalloid to those atoms.", "The values leave out spin–orbit coupling.", "The remaining notes are on the crystal's structure and ground state.", "In our tests on compounds of Rh, Ir, Pd, Pt or Au with oxygen or a halogen, the gap in r²SCAN+rVV10 was typically 30 to 50% narrower than HSE06's, which may itself be too wide.", "With spin–orbit coupling a gap in r²SCAN+rVV10 is usually too narrow, so it needn't be nearer the real one than the gap without."], "values": {"mean_charges_e": {"Rb": 0.83, "Au": -0.79, "I": -0.81, "Cl": -0.86}, "mean_basin_volumes_Å3": {"Rb": 29.9, "Au": 51.7, "I": 61.7, "Cl": 42.1}}, "structure": {"cell": {"a": 9.836, "c": 24.111}, "sites": [["Rb", "6c", 0, 0, 0.2598], ["Rb", "18h", 0.1634, 0.8366, 0.592], ["Au", "3a", 0, 0, 0], ["I", "3b", 0, 0, 0.5], ["I", "9d", 0.5, 0, 0.5], ["Cl", "9e", 0.5, 0, 0]], "relaxed_in": "r²SCAN+rVV10", "starting_structure": "a calculated one from the Alexandria database"}, "ground_state": {"method": "r²SCAN+rVV10", "program": "our DFT code", "energy_above_hull_meV_per_atom": 30, "magnetic_order": "none"}, "run_times": {"this_property": ["Our DFT code, r²SCAN+rVV10 single point with Bader charges (16 atoms, 4×4×4 k-mesh): 60 s on 4 vCPUs (Intel Xeon)."]}}